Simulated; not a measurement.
{"step": "SiH2Cl2* → SiH2Cl* + Cl*", "covered_by": "CO*, 6 in the cell, or 6.2 a nm²", "face": "CsCl-type RuSi(110)", "about": "Part of a network of reactions for the thermal atomic layer deposition of RuSi on itself. The slab was cut from the crystal at rev-vdW-DF2's lattice (a = 2.931 Å), and is 6.3 Å thick, with its lowest 50% of atoms held and Ru and Si outermost. In rev-vdW-DF2 it had the lowest surface energy of 8 endings of 5 low-index faces that aren't polar, each in its smallest cell, at chemical potentials midway between those of the film's equilibria with its two neighbouring solids. In rev-vdW-DF2's tests of this slab with Cl, CO and an adatom, a finer k-mesh than the energies' moved an energy of adsorption by up to 0.03 eV (1.5%), a wider cell (where the site was the same) by 0.02 eV (1.1%), and more held layers by 0.04 eV (2.2%), where the percentages are of those energies' mean size. The film is taken to be this form of the crystal, though it may grow in another, or be amorphous.", "method": "Plane-wave PAW DFT in our DFT code. rev-vdW-DF2 made the structures and vibrations, from starts that learned potentials proposed, and r²SCAN+rVV10, optB88-vdW and RPBE are single points on those structures. optB88-vdW is close kin to rev-vdW-DF2, so their agreement shows little. RPBE has no dispersion, so it binds large fragments too weakly, to the slab and to each other. A star marks what is adsorbed. Energies are electronic, with no zero-point energy unless they say so. PET-MAD ran with D3 dispersion. The slab is Ru32Si32, with its lowest 32 atoms held, in a cell of 0.97 nm² by 22.5 Å, with a dipole correction. Its k-mesh is 2×2 shifted for structures and 3×3 for energies, which are extrapolated from a Gaussian smearing of 0.2 eV. Each energy had a search for lower electronic states. rev-vdW-DF2's also tested for a magnet, and the other methods have spin only where it found one. In a bond or a structure the slab's atoms are marked (s) and the layer's (l), and z is from the slab's highest atom under the layer alone. Atoms count as bonded within 1.22 times the sum of their covalent radii plus 0.1 Å, and hollows of different stacking aren't told apart. Wavenumbers are with the slab held still, so by the reduced mass the stretch of a bond to one of its atoms is too low, by up to about half where that atom is much the lighter. The layer is held still too, so the stretch of a heavy atom's bond to one of its light atoms can be several times too low. The layer's copies are spectators, and whatever the equation names is added to them. Every structure has that same count, which stay whole on the slab but are arranged anew, and its energy is taken against the layer alone, as its own search arranged it, which needn't be the lowest way. What is added can squeeze the spectators into the rest of a small cell, which can cost more than on a wide face at this coverage. Only a metal atom that is added, bare or in a complex, may bond to spectators, and not if one of its ligands is their like. Any other bond to one counts as another species, and so as another step. Whether such a layer would form, or last at a process's temperature, isn't tested here. Each reactant and product is at its lowest found, in a cell of its own with the whole layer. But SiH2Cl2* was sought by landing the free molecule, so a lower form may lie behind a barrier. A path may pass through such a form, and the values still count from the given one.", "the_layer_alone_in_rev-vdW-DF2": {"copies_by_their_bonds": {"C to 1 Ru": 6}}, "search": "The learned potential PET-MAD began 18 scans and 40 guesses with the bonds half made, tried tops in 80 further arrangements of the spectators, and refined the lowest. DFT tried 2 of its lowest paths, and a lower one may exist. Moves between sites, of the spectators too, are taken to be faster than the step.", "known_errors": ["Against 15 barriers of small molecules on Ru, Rh, Ir and NiAl, derived from measurements (three are those of functionals that match molecular beams, one of them RPBE), the mean absolute error was 0.41 eV (46% of the mean size) in rev-vdW-DF2, 0.50 (55%) in r²SCAN+rVV10, 0.35 (39%) in optB88-vdW and 0.16 (18%) in RPBE. On average rev-vdW-DF2 put the 7 from the gas 0.56 eV (77%) too low, the 5 splittings on the surface 0.29 eV (31%) too low and the 3 recombinations 0.28 eV (22%) too high. In rev-vdW-DF2, 29 differences between them of over 0.2 eV (0.87 on average) were 58% off, and 86% had the right sign. So rev-vdW-DF2 missed our pass mark (0.2 eV and 25%, with differences under 50% off and 85% right in sign). RPBE met it. Trends between faces are barely tested. No measured case had a halogen, a precursor or a large ligand, or was on Mo or a silicide.", "That check is of clean faces. Among spectators only two values were checked, water's binding among O on Ru and CO's barrier to burning among O on Rh (with 0.44 of a layer, against the measured 0.5), and the mean absolute error was 0.18 eV (20% of the mean size) in rev-vdW-DF2, 0.33 (37%) in r²SCAN+rVV10, 0.18 (21%) in optB88-vdW and 0.27 (30%) in RPBE. These are too few for a pass.", "A lower arrangement may exist. A fragment that is no step's reactant has seldom had such a start.", "Of 161 random states and tops on covered faces, a search twice as long from another seed found one lower by over 0.1 eV for 29 (18%), by 1.12 eV at most, and only a higher one for 25. It found one for 1 of the 2 that had none.", "In 14 random cases with no spin in the narrower cells, VASP's r²SCAN+rVV10 gave the saddles' heights over their two ends within 0.008 eV of this program's on average (1.0% of their mean size), and 0.04 eV at worst."], "outcome": "The top is a saddle that was converged on DFT's forces, with a negative curvature along its mode. DFT relaxations from its two sides gave the structures before and after it. Those could stop at 0.05 eV/Å, so either may be a shelf and no true minimum.", "top_above_the_reactants_eV": {"covered": {"rev-vdW-DF2": 0.94, "r²SCAN+rVV10": 1.0, "optB88-vdW": 0.92, "RPBE": 1.0, "range": "0.08 eV, 8% of their mean size (0.08 eV without RPBE)"}, "clean": {"rev-vdW-DF2": 0.94, "r²SCAN+rVV10": 1.03, "optB88-vdW": 0.88, "RPBE": 1.0}}, "top_above_the_free_molecule_eV": {"covered": {"rev-vdW-DF2": -0.19, "r²SCAN+rVV10": -0.3, "optB88-vdW": -0.07, "RPBE": 1.3, "range": "1.60 eV, 344% of their mean size (0.23 eV without RPBE)", "signs": "differ, but only by RPBE's"}, "clean": {"rev-vdW-DF2": -0.75, "r²SCAN+rVV10": -0.86, "optB88-vdW": -0.64, "RPBE": 0.22}}, "top_above_the_products_eV": {"covered": {"rev-vdW-DF2": 0.87, "r²SCAN+rVV10": 0.97, "optB88-vdW": 1.03, "RPBE": 0.97, "range": "0.16 eV, 17% of their mean size (0.16 eV without RPBE)"}, "clean": {"rev-vdW-DF2": 0.65, "r²SCAN+rVV10": 0.65, "optB88-vdW": 0.64, "RPBE": 0.62}}, "reaction_energy_eV": {"covered": {"rev-vdW-DF2": 0.07, "r²SCAN+rVV10": 0.02, "optB88-vdW": -0.11, "RPBE": 0.03, "range": "0.18 eV, of values near zero (0.18 eV without RPBE)", "signs": "differ"}, "clean": {"rev-vdW-DF2": 0.29, "r²SCAN+rVV10": 0.38, "optB88-vdW": 0.24, "RPBE": 0.38}}, "rise_of_the_top_from_the_clean_face_eV": {"rev-vdW-DF2": 0.56, "r²SCAN+rVV10": 0.57, "optB88-vdW": 0.57, "RPBE": 1.08, "range": "0.52 eV, 75% of their mean size (0.01 eV without RPBE)", "signs": "agree"}, "entrance": "PET-MAD pressed the molecule through the layer onto the slab and lifted it off in several ways, and DFT relaxed only the highest point of the lowest one or two, with the height of its centre held and springs that keep its bonds from stretching far, which can raise it. A point whose layer then moved by over 0.8 Å is passed over, so the easiest way in may be lower. It lay 4.0 Å from the slab, and at -0.29 eV against the free molecule in rev-vdW-DF2. So no clear barrier over the gas was seen, but the potential may hide one further in.", "rates": {"about": "By transition-state theory, at kT/h over the highest in free energy of the top and the two sides, with no tunnelling, diffusion or count of equivalent paths. Where two fragments meet, a constant is per site, and is to be multiplied by both coverages. The adsorbate's atoms vibrate harmonically on a rigid slab, with imaginary modes and those under 50 cm⁻¹ raised to that, which understates the entropy of what is loosely bound. They leave out the layer's own vibrations and the entropy of its arrangements.", "°C": [200, 300, 400], "forward": {"rev-vdW-DF2_zero_point_change_to_the_top_eV": -0.01, "rev-vdW-DF2_prefactor_over_the_top_at_300_°C_per_s": "2.4e+12", "log10_rate_constant_per_s": {"rev-vdW-DF2": [2.4, 4.2, 5.4], "r²SCAN+rVV10": [1.8, 3.7, 5.0], "optB88-vdW": [2.7, 4.4, 5.6], "RPBE": [1.8, 3.7, 5.0], "range": [0.9, 0.7, 0.6], "range_without_RPBE": [0.9, 0.7, 0.6]}}, "backward": {"rev-vdW-DF2_zero_point_change_to_the_top_eV": -0.02, "rev-vdW-DF2_prefactor_over_the_top_at_300_°C_per_s": "1.7e+12", "log10_rate_constant_per_s": {"rev-vdW-DF2": [3.2, 4.8, 5.9], "r²SCAN+rVV10": [2.1, 3.8, 5.1], "optB88-vdW": [1.5, 3.4, 4.7], "RPBE": [2.1, 3.9, 5.1], "range": [1.7, 1.4, 1.2], "range_without_RPBE": [1.7, 1.4, 1.2]}}, "from_the_gas": {"about": "Of an ideal gas that is trapped at every collision, and then either leaves or takes this step, on 15 sites a nm². It assumes a free way to where the path begins, which may be a ready hole in the layer, so the real chance may be orders of magnitude lower.", "collisions_per_site_and_s_at_10_Pa": [8000.0, 7300.0, 6700.0], "log10_chance_per_collision_if_the_way_in_is_free": {"rev-vdW-DF2": [-2.9, -3.2, -3.3], "r²SCAN+rVV10": [-1.8, -2.2, -2.5], "optB88-vdW": [-4.2, -4.2, -4.2], "RPBE": [-18.8, -16.3, -14.5], "range": [17.0, 14.1, 12.0], "range_without_RPBE": [2.4, 2.0, 1.7]}}}, "in_rev-vdW-DF2": {"apart": {"SiH2Cl2*": "Si to 2 Ru; H to 1 Ru (×2)", "Cl*": "Cl to 1 Si", "SiH2Cl*": "Si to 2 Ru and 1 Si; H to 1 Ru"}, "along_the_path": {"before": {"eV_against_the_top_on_the_structures_mesh": -0.79, "parting_Si2–Cl5_Å": 2.08, "bonded": "Si to 2 Ru; H to 1 Ru (×2)"}, "top": {"eV_against_the_top_on_the_structures_mesh": 0.0, "parting_Si2–Cl5_Å": 2.45, "bonded": "Si to 2 Ru and 2 Si; H to 1 Ru (×2); Cl to 1 Si"}, "after": {"eV_against_the_top_on_the_structures_mesh": -0.38, "parting_Si2–Cl5_Å": 3.22, "bonded": "Si to 2 Ru and 1 Si; H to 1 Ru (×2); Cl to 1 Si"}}, "at_the_top": {"bonds_to_the_slab_Å": {"Si2–Ru(s)": [2.4, 2.4], "Si2–Si(s)": [2.52, 2.88], "H3–Ru(s)": [1.73], "H4–Ru(s)": [1.72], "Cl5–Si(s)": [2.35]}, "own_bonds_Å": {"Cl1–Si2": 2.05, "Si2–H3": 1.69, "Si2–H4": 1.7, "Si2–Cl5": 2.45}, "bader_charge_e": -0.26, "bader_charges_e": {"Cl1": -0.69, "Si2": 1.89, "H3": -0.4, "H4": -0.4, "Cl5": -0.66}, "work_function_eV": {"the_layer_alone": 5.67, "with_it": 5.51}, "wavenumbers_cm-1": "139i 66 95 107 147 209 251 284 487 509 568 1068 1097 1621 1629", "to_the_nearest_spectators_Å": ["H4–C(l) 2.65", "H3–C(l) 2.65", "Cl5–C(l) 3.32"], "structure_Å": "Cl1 0.00 0.00 3.41; Si2 -0.92 0.65 1.70; H3 -2.17 -0.49 1.59; H4 -0.28 2.21 1.60; Cl5 -2.72 1.92 2.78; Si(s) -3.05 2.14 0.45; Si(s) 0.55 -0.39 -0.06; Ru(s) -2.24 -0.21 -0.11; Ru(s) -0.54 2.18 -0.11; C(l) 1.16 4.42 1.87; C(l) -3.79 -2.56 1.87; C(l) -5.88 2.30 1.82"}}, "notes": ["In RPBE the reactant lies above the free molecule at this structure, so barriers and rates from that state mean little there."], "doubts": ["Some of these results are doubtful; see the notes after them."], "notes_on_the_results": {"doubts": ["In rev-vdW-DF2 1 of 2 starts of SiH2Cl2* on the clean face didn't stay as they were. The lowest of those became SiHCl2* + H*, 0.47 eV above the given state, which may be short-lived.", "On PET-MAD 55 of 112 starts of SiH2Cl2* on the clean face broke up, so it may split as it lands. Its state is only the lowest that stayed whole.", "Cl*, with the layer, moves an atom of the slab by about 0.79 Å, so it doesn't simply lie on the face as that was cut."]}, "run_times": ["a search for a fragment's layers with the learned potential PET-MAD (92 atoms): 1,372 s on 16 vCPUs (AMD EPYC).", "anneals by molecular dynamics, and relaxations with a learned potential, and not DFT (76 atoms): 104 s on one shared H100.", "relaxations with a learned potential, and not DFT (76 atoms): 1 s on one shared H100.", "rev-vdW-DF2 relaxation of a slab in our DFT code, 5 runs (76 atoms): 76 to 175 s each on 16 vCPUs (AMD EPYC, Intel Xeon).", "rev-vdW-DF2 single point on a slab in our DFT code, with a search for lower electronic states, 3 runs (76 to 81 atoms): 23 to 244 s each on 16 vCPUs (AMD EPYC).", "a search for a fragment's poses with the learned potential PET-MAD (69 atoms): 627 s on 16 vCPUs (AMD EPYC).", "a search for a step's saddles with the learned potential PET-MAD, 2 runs (69 to 81 atoms): 557 to 565 s each on 16 vCPUs (AMD EPYC, Intel Xeon).", "a search for a fragment's poses among spectators with the learned potential PET-MAD (81 atoms): 373 s on 16 vCPUs (Intel Xeon).", "rev-vdW-DF2 search for a saddle and its ends in our DFT code, with the learned potential PET-MAD choosing the steps, 3 runs (81 atoms): 263 to 337 s each on 16 vCPUs (AMD EPYC, Intel Xeon).", "r²SCAN+rVV10 single point on a slab in our DFT code, with a search for lower electronic states, 2 runs (76 to 81 atoms): 113 to 198 s each on 16 vCPUs (AMD EPYC, Intel Xeon).", "optB88-vdW single point on a slab in our DFT code, with a search for lower electronic states, 2 runs (76 to 81 atoms): 42 to 47 s each on 16 vCPUs (AMD EPYC, Intel Xeon).", "RPBE single point on a slab in our DFT code, with a search for lower electronic states, 2 runs (76 to 81 atoms): 30 to 40 s each on 16 vCPUs (AMD EPYC, Intel Xeon).", "rev-vdW-DF2 force constants of an adsorbate by finite differences in our DFT code (81 atoms): 772 s on 16 vCPUs (Intel Xeon)."]}